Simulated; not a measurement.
{"material": "amorphous Si₆₉B₃₁ oxynitride with 34% N", "nominal_atomic_percent": {"B": 12.03, "N": 20.81, "O": 40.39, "Si": 26.78}, "how_its_cells_were_made": "The learned potential PET-MAD-S 1.6 cooled 6 melts of about 100 atoms (starting temperature 4200 to 4500 K) at 110 to 120 K/ps, with its pressure corrected to DFT's, to 45% of their starting temperature, and then to 300 K in a few ps. VASP, in r²SCAN+rVV10 without spin, then relaxed each glass's atoms and volume at 0 K. Springs kept the hot anions from pairing. So fast a quench leaves more disorder than a real glass has, and the composition may really crystallise or unmix.", "caution": "Some of these results are doubtful; see the notes after them.", "cell": "Number 3 of 6. One cell's values scatter about the glass's.", "atoms_in_the_cell": {"B": 12, "N": 20, "O": 40, "Si": 26}, "structure": {"method": "A learned potential's quench, last relaxed in r²SCAN+rVV10 by our DFT code.", "cubic_cell_side_angstrom": 11.352, "positions_angstrom": {"B": [[3.15, 4.16, 2.82], [2.09, 4.2, 9.52], [1.84, 5.7, 4.33], [5.16, 5.29, 7.12], [6.96, 10.29, 6.2], [0.44, 5.63, 8.24], [8.88, 2.38, 8.1], [1.52, 0.6, 6.55], [11.04, 7.69, 6.87], [9.21, 0.63, 2.86], [1.64, 8.63, 10.16], [2.06, 1.78, 3.24]], "N": [[6.26, 9.06, 2.87], [6.84, 9.78, 0.3], [7.86, 5.65, 0.49], [0.27, 8.55, 10.59], [0.75, 4.58, 9.05], [4.76, 7.47, 3.98], [4.4, 10.19, 4.87], [8.45, 10.91, 2.21], [6.01, 0.06, 6.55], [3.08, 4.99, 4.0], [8.18, 10.57, 6.93], [2.81, 0.3, 5.98], [3.21, 0.59, 9.79], [5.42, 7.34, 0.89], [6.54, 7.38, 10.03], [10.04, 2.87, 8.27], [5.34, 4.79, 10.83], [0.23, 6.59, 7.42], [10.44, 8.76, 6.43], [5.76, 4.63, 8.02]], "O": [[0.75, 1.84, 3.63], [11.14, 7.97, 3.57], [0.63, 2.13, 10.08], [9.55, 0.96, 4.16], [9.61, 5.94, 2.66], [4.57, 9.47, 10.32], [10.2, 10.65, 0.0], [1.34, 0.97, 7.85], [10.04, 10.06, 8.79], [8.48, 8.14, 1.78], [5.36, 2.39, 9.47], [4.57, 5.99, 6.2], [1.23, 9.1, 1.77], [1.93, 9.53, 4.25], [11.22, 10.67, 3.39], [6.67, 9.15, 5.52], [6.7, 11.15, 9.24], [2.67, 3.08, 8.95], [3.68, 4.76, 1.69], [2.15, 9.46, 9.24], [2.38, 7.85, 11.07], [8.85, 6.01, 9.4], [0.36, 0.48, 5.79], [2.64, 4.85, 10.57], [8.29, 8.18, 8.0], [5.43, 0.67, 0.05], [2.71, 2.89, 2.78], [3.73, 2.67, 0.15], [0.48, 6.62, 1.41], [0.61, 5.47, 3.8], [8.07, 0.85, 11.13], [10.05, 4.02, 10.75], [4.12, 10.16, 7.83], [9.81, 1.37, 1.81], [6.94, 6.33, 2.85], [7.72, 1.85, 7.84], [2.74, 0.57, 3.26], [9.01, 8.4, 10.49], [2.23, 6.78, 5.13], [7.58, 3.79, 9.89]], "Si": [[1.93, 1.62, 9.18], [8.66, 4.84, 10.52], [5.5, 9.04, 4.38], [2.89, 10.82, 4.45], [0.67, 9.3, 3.28], [3.8, 6.35, 4.8], [1.03, 7.94, 0.66], [3.86, 4.29, 0.16], [9.19, 0.27, 0.78], [10.96, 3.34, 9.56], [8.28, 6.51, 1.93], [11.11, 6.5, 2.89], [6.76, 11.29, 10.86], [4.42, 1.58, 10.54], [9.3, 9.39, 7.47], [10.22, 9.44, 10.27], [4.36, 10.95, 6.44], [3.55, 10.27, 9.33], [7.17, 0.31, 7.78], [7.56, 9.51, 1.88], [6.26, 6.17, 11.26], [11.16, 0.68, 4.29], [5.75, 7.43, 2.57], [8.15, 7.49, 9.44], [6.0, 3.89, 9.48], [5.76, 8.59, 11.02]]}}, "density": {"method": "The volume that VASP's r²SCAN+rVV10 gave after the learned potential's quench.", "known_error": "It was 4% from the measured density (root mean square) in 45 oxide glasses and dense films.", "caution": "Some of these results are doubtful; see the notes after them.", "g_per_cm3": 2.02, "notes_on_the_results": {"caution": ["In this cell, 9.6% of the volume lies over 2.2 Å from any atom, where another cell of this glass has 2%. Such holes can put the density, the conductivity and the dielectric constants far under a dense film's."]}}, "thermal_conductivity": {"method": "Calculated by the harmonic theory of Allen and Feldman, in r²SCAN+rVV10 without spin, by our plane-wave PAW DFT code. That relaxed the cell's atoms again at its volume, to 0.003 eV/Å, and found its force constants by perturbation theory, at 500 eV and Γ. They were interpolated to 4×4×4 wavevectors, with the long-ranged forces of the Born charges. A mode's diffusivity sums its couplings to the others by the heat flux, and we gave that sum's delta function a Gaussian's standard deviation of 1.8 meV, which is four spacings of the lower half of the modes. The modes have Bose–Einstein statistics, and the structure is frozen at every temperature. Anharmonicity, the long free paths of sound waves, any electrons' heat and a film's interfaces are left out.", "known_error": "It usually reads low, and it failed its check on films. For about 55 bulk oxide glasses at room temperature, it gave a median 0.8 of the measured value, and 0.65 to 1.1 for eight in ten. About a quarter of those were measured as diffusivities, which we multiplied by our own heat capacities. For 19 oxide and nitride films the median was 0.8 too, but that range was 0.5 to 1.6, and it predicted the changes between one laboratory's films no better than assuming none. In–Zn and In–Ga–Zn oxides read 0.45 to 0.75, and no oxide of Hf or Zr could be checked. Other temperatures are nearly unchecked, and the cold values can be much lower still, as Si₃N₄'s was at 100 K.", "at_300_k_w_per_m_k": 0.67, "along_x_y_and_z_at_300_k_w_per_m_k": [0.794, 0.581, 0.634], "by_temperature_w_per_m_k": {"100 K": 0.296, "150 K": 0.427, "200 K": 0.529, "250 K": 0.608, "300 K": 0.67, "400 K": 0.757, "500 K": 0.814, "600 K": 0.852}}, "dielectric_response": {"method": "Perturbation theory in r²SCAN+rVV10 by our DFT code, on a shifted 2×2×2 mesh, with the ions' part from the harmonic modes at Γ. One soft mode can dominate that part in a cell.", "known_error": "These weren't themselves checked against measurements. In 356 oxide cells both constants were a median 2% above those of a method in VASP, whose static constant erred by about 25% against measured oxides. That one was 1.6 to 1.8 times too high for five of nine films with much La or Zr, and only 0.4 to 0.6 of the four highest measured constants, those of Nb₂O₅, SrTa₂O₆, LaLuO₃ and a bismuth borate.", "electronic_dielectric_constant": 2.36, "static_dielectric_constant": 3.86, "mean_born_charges_e": {"B": 1.98, "N": -1.93, "O": -1.63, "Si": 3.08}}, "notes_on_the_results": {"caution": ["In this cell, as last relaxed in r²SCAN+rVV10 by our DFT code, boron has only two neighbours within 2 Å at 4 of 12 sites. The learned potential's fast quench often leaves such atoms, which a real glass needn't have. In r²SCAN+rVV10, cells with them typically have a harmonic mode at 1,800 to 2,100 cm⁻¹, which cells without them lack."]}, "run_times": ["r²SCAN+rVV10 relaxation, perturbation theory with a field and Allen–Feldman sums in our DFT code (98 atoms): 388 s on 16 vCPUs (AMD EPYC)."]}